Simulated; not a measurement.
{"formula": "Cs2NaNbBr6", "space_group": "Fm-3m", "property": "band gap", "method": {"name": "HSE06, without phonons or spin–orbit coupling", "program": "dft", "known_error": "In our one test on a magnet of a 4d or 5d metal HSE06's gap was about 2 eV wider than the measured one, and in 44 magnetic insulators of 3d metals it missed by 0.7 eV on average."}, "notes": ["Whether the gap is direct is judged in the zone of the magnetic cell, which is twice as large as the crystal's primitive cell and folds its bands.", "The remaining notes are on the crystal's structure and ground state.", "r²SCAN+rVV10 can choose the wrong magnetic order, or give one to a crystal that really has none."], "caution": "The crystal's structure or ground state is in some doubt; see the notes after the results.", "values": {"band_gap_eV": 1.61, "gap_type": "indirect", "least_direct_gap_eV": 1.74}, "structure": {"cell": {"a": 10.968}, "sites": [["Cs", "8c", 0.25, 0.25, 0.25], ["Na", "4a", 0, 0, 0], ["Nb", "4b", 0.5, 0.5, 0.5], ["Br", "24e", 0.2595, 0, 0]], "relaxed_in": "r²SCAN+rVV10", "starting_structure": "a calculated one from the Alexandria database"}, "ground_state": {"method": "r²SCAN+rVV10", "program": "dft", "energy_above_hull_meV_per_atom": 26, "band_gap_eV": 0.51, "magnetic_order": "antiferromagnetic", "kind_of_order_is_decided_in_this_method": false}, "notes_on_the_results": {"notes": ["The remaining notes are on the crystal's structure and ground state.", "The magnetic order is undecided, since the lowest states are too close to rank with confidence.", "A distortion to a lower symmetry strains the crystal by up to 0.2%, which is averaged out in the structure that is given."]}, "run_times": {"this_property": ["HSE06 single point with band energies (20 atoms, 12 k-points, bands at 8 k-points, spin-polarised): 72 s on 32 vCPUs (Intel Xeon)."]}}